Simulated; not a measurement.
{"formula": "ErBi", "space_group": "Fm-3m", "property": "band gap", "method": {"name": "HSE06, without phonons or spin–orbit coupling", "program": "our DFT code", "known_error": "In our tests HSE06 closed several narrow gaps, of up to 0.3 eV, and an optical one of 0.75 eV. A zero can also be false where the real crystal has a lower symmetry."}, "notes": ["The remaining notes are on the crystal's structure and ground state.", "Er is calculated as trivalent, with its 4f electrons held in the core, so their moment and levels are left out. Its PAW file is pslibrary's, regenerated with an added f projector that was set by agreement with VASP.", "The ground state's values with spin–orbit coupling are our DFT code's without it, plus the changes that VASP finds in r²SCAN, since our DFT code can't add it with our PAW files that hold 4f electrons in the core."], "structure": {"cell": {"a": 6.218}, "sites": [["Er", "4a", 0, 0, 0], ["Bi", "4b", 0.5, 0.5, 0.5]], "relaxed_in": "r²SCAN+rVV10", "starting_structure": "a measured one from the Crystallography Open Database"}, "values": {"band_gap_eV": 0.0}, "ground_state": {"method": "r²SCAN+rVV10", "program": "our DFT code", "energy_above_hull_meV_per_atom": 0, "band_gap_eV": 0.0, "band_gap_with_spin_orbit_eV": 0.0, "magnetic_order_without_4f_moments": "none"}, "run_times": {"this_property": ["Our DFT code, HSE06 single point with band energies (2 atoms, 6×6×6 k-mesh, bands at 1 k-point): 12 s on 16 vCPUs (AMD EPYC)."]}}